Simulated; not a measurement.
{"formula": "Nb4Ir5Zn", "space_group": "P4/mmm", "property": "orbital make-up of the electronic states", "method": {"name": "r²SCAN, with Löwdin's projections of the states", "program": "our DFT code", "known_error": "In our tests on 61 crystals, our DFT code and VASP agreed within 0.05 eV on a centre and 1 point on a share nine times in ten, but another choice of orbitals often changes a share by 10 to 60% of itself, and typically moves a centre by 0.1 eV, or by 0.3 for an early metal's d and 0.7 for a metal's p."}, "notes": ["Our DFT code projects the states on free atoms' orbitals, made orthogonal by Löwdin's method, and our own script averages over energy, so counts and shares are approximate.", "A shell's centre is the mean energy of the middle 80% of its filled states, over all its element's atoms, and its marks are the means around their 10% and 90% points. Its count includes its share of the bonds, so a formally empty shell has one too.", "In our tests against measurement (in arXiv:1505.05245 and arXiv:2007.11150), r²SCAN put the d states of Zn and Cd 1.6 to 3.2 eV too high.", "Energies are from the Fermi level, and states are counted down to −12 eV, or −17 for Nb 4d and Zn 3d. A shell may have gaps between its marks, so its centre is a mean and needn't be a level. Weight in a distant band can pull a mark far out, and the centre too.", "Densities of states are of both spins, and are converged to about 5%, except beside narrow peaks and in dips. Those at the Fermi level are averaged over about 0.1 eV, so beside a steep edge they take in its tail.", "The rest of the states lies in shells that aren't named, such as most elements' outer s, or in no orbital, as between the atoms. Most metals' empty p shells aren't projected on, so their neighbours' counts and shares take in part of that weight.", "These states are calculated without spin–orbit coupling, which would split Ir 5d."], "values": {"filled_shells": {"Nb 4d": {"electrons_per_atom": 4.1, "centre_eV": -2.79, "lower_mark_eV": -5.4, "upper_mark_eV": -0.4}, "Ir 5d": {"electrons_per_atom": 8.0, "centre_eV": -3.11, "lower_mark_eV": -5.2, "upper_mark_eV": -1.0}, "Zn 3d": {"electrons_per_atom": 10.0, "centre_eV": -7.11, "lower_mark_eV": -7.5, "upper_mark_eV": -5.8}}, "states_at_the_fermi_level_per_eV_per_atom": 0.71, "mean_states_per_eV_per_atom_in_ranges_from_the_fermi_level": {"−1.5 to 0 eV": 0.89, "−0.3 to 0 eV": 0.79, "0 to 0.3 eV": 0.7, "0 to 1.5 eV": 0.47}, "shares_at_the_fermi_level_percent": {"Nb 4d": 55, "Ir 5d": 30, "the rest": 15}, "states_at_the_fermi_level_per_eV_per_atom_of_its_element": {"Nb 4d": 0.97, "Ir 5d": 0.43, "Zn 3d": 0.018}}, "structure": {"cell": {"a": 2.884, "c": 18.533}, "sites": [["Nb", "2g", 0, 0, 0.1033], ["Nb", "2g", 0, 0, 0.311], ["Ir", "1c", 0.5, 0.5, 0], ["Ir", "2h", 0.5, 0.5, 0.207], ["Ir", "2h", 0.5, 0.5, 0.4097], ["Zn", "1b", 0, 0, 0.5]], "relaxed_in": "r²SCAN", "starting_structure": "a calculated one from the Alexandria database"}, "ground_state": {"method": "r²SCAN", "program": "our DFT code", "energy_above_hull_meV_per_atom": 47, "magnetic_order": "none"}, "notes_on_the_results": {"notes": ["Within 1.5 eV of the Fermi level the density of states, per eV and atom and averaged over about 0.1 eV, is highest (1.04) at −0.60 eV. Within 1.5 eV of the Fermi level it is lowest (0.32) at +1.10 eV."]}, "run_times": {"this_property": ["Our DFT code, r²SCAN single point with density of states (10 atoms, 432 k-points, 2,116-point k-mesh for the density of states): 22 s on 16 vCPUs (AMD EPYC)."]}}